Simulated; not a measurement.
{"formula": "Ba2AgGa4Si3", "space_group": "P-4m2", "property": "relaxed structure and formation energy", "method": {"name": "r²SCAN", "program": "dft", "known_error": "On alloys and other crystals with few anions or none in our tests, it missed measured formation enthalpies by 0.05 eV per atom and volumes by 1.5% on average. Its competing phases and elements may have used any of our builds. Put on one zero, their energies agreed within 0.13 meV per atom in nine of ten, but about one magnetic run in fifty ended in another state."}, "notes": ["A learned potential took the relaxation's first steps, and DFT finished it. No distortion of lower symmetry was looked for, except any that an order of spins or orbitals brings, so the crystal may be unstable against one.", "The hull is built from a list of measured and predicted phases of these elements, in the same method. Most of those were relaxed by a learned potential and then loosely by DFT, which in a few left the potential's cell as it was.", "In our tests the cohesive energies of 22 transition metals missed by 0.4 eV per atom on average, and a compound carries its elements' errors in proportion.", "The states at the Fermi level are averaged over about 0.1 eV.", "A label such as Ga1 counts that element's sites, in the structure's order.", "The formation energy is relative to bcc Ba, fcc Ag, α-Ga and diamond Si.", "Our list of phases has no other structure of this formula, so none was compared."], "structure": {"cell": {"a": 4.613, "c": 10.298}, "sites": [["Ba", "2g", 0, 0.5, 0.2512], ["Ag", "1a", 0, 0, 0], ["Ga", "1c", 0.5, 0.5, 0.5], ["Ga", "1d", 0, 0, 0.5], ["Ga", "2g", 0, 0.5, 0.8715], ["Si", "1b", 0.5, 0.5, 0], ["Si", "2g", 0, 0.5, 0.6208]], "relaxed_in": "r²SCAN", "before_relaxation": {"source": "a calculated one from the Alexandria database", "space_group": "P-4m2", "cell": {"a": 4.667, "c": 10.338}, "sites": [["Ba", "2g", 0, 0.5, 0.2528], ["Ag", "1a", 0, 0, 0], ["Ga", "1c", 0.5, 0.5, 0.5], ["Ga", "1d", 0, 0, 0.5], ["Ga", "2g", 0, 0.5, 0.8715], ["Si", "1b", 0.5, 0.5, 0], ["Si", "2g", 0, 0.5, 0.6198]]}}, "values": {"formation_energy_eV_per_atom": -0.308, "energy_above_hull_meV_per_atom": 102, "cohesive_energy_eV_per_atom": 3.54, "band_gap_eV": 0.0, "states_at_fermi_level_per_eV_per_atom": 0.39, "unenhanced_sommerfeld_coefficient_mJ_per_K2_per_mol_of_atoms": 0.91, "density_g_per_cm3": 5.65, "volume_Å3_per_atom": 21.92, "magnetic_order": "none", "dimensions_of_bonding": 3, "is_polar": false, "nearest_neighbours_Å": {"Ga–Si": 2.58, "Ag–Ga": 2.66, "Ba–Ga": 3.45}, "neighbours": {"Ba": "8 Ga (4 at 3.45 and 4 at 3.50 Å), 2 Ag at 3.47 Å and 6 Si (2 at 3.47 and 4 at 3.52 Å) [1 more Si at 3.81 Å]", "Ag": "4 Ga at 2.66 Å, 4 Si at 3.26 Å and 4 Ba at 3.47 Å", "Ga1 and Ga2": "4 Si at 2.62 Å, 4 Ga at 3.26 Å and 4 Ba at 3.45 Å", "Ga3": "3 Si (1 at 2.58 and 2 at 2.66 Å), 2 Ag at 2.66 Å and 4 Ba at 3.50 Å", "Si1": "4 Ga at 2.66 Å, 4 Ag at 3.26 Å and 4 Ba at 3.47 Å [distorted cuboctahedron]", "Si2": "5 Ga (1 at 2.58 and 4 at 2.62 Å) and 4 Ba at 3.52 Å [1 more Ba at 3.81 Å]"}, "lowest_mixture_of_other_formulas": [{"formula": "BaGa4", "space_group": "I4/mmm", "share_of_atoms": 0.5, "formation_energy_eV_per_atom": -0.509, "structure_is_from": "the Materials Project"}, {"formula": "Ba2AgSi3", "space_group": "Fddd", "share_of_atoms": 0.3, "formation_energy_eV_per_atom": -0.518, "structure_is_from": "the Materials Project"}, {"formula": "Si", "share_of_atoms": 0.15}, {"formula": "Ag", "share_of_atoms": 0.05}], "energy_above_that_mixture_meV_per_atom": 102}, "notes_on_the_results": {"notes": ["No moments survive from a start with parallel spins."]}, "run_times": {"relaxation_and_ground_state": ["The learned potential PET-MAD, first guess at the structure, which DFT may not use (10 atoms): 12 s on 4 vCPUs (AMD EPYC).", "r²SCAN single point, 4 runs (10 atoms): from 13 s (144 k-points, light settings) to 38 s (384 k-points) on 4 vCPUs (Intel Xeon), summing to 1.9 min.", "r²SCAN relaxation (10 atoms, 192 k-points, 5 steps): 11 s on 16 vCPUs (Intel Xeon).", "r²SCAN single point with band energies (10 atoms, 196 k-points, bands at 121 k-points): 18 s on 16 vCPUs (Intel Xeon).", "Together these used 16 vCPU-minutes."]}}